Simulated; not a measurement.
{"formula": "KO3", "space_group": "I4/mcm", "property": "magnetic ground state among collinear orders", "method": {"name": "r²SCAN", "program": "dft", "known_error": "On insulators without a U in our tests, it told rightly whether a magnet has a net moment or is an antiferromagnet in 124 of 135, missed measured ordered moments by 0.4 μB on average, and gave an order to 9 of 22 that really have none. Its competing phases and elements may have used one too. Put on one zero, their energies agreed within 0.13 meV per atom in nine of ten, but about one magnetic run in fifty ended in another state."}, "notes": ["The moments are spins alone, and a site's is that within a sphere whose radius is about 0.4 of its atom's shortest bond.", "A label such as O1 counts that element's sites, in the structure's order.", "Where the moments lie on non-metals, the gap in r²SCAN can be far narrower than a hybrid functional's."], "caution": "Some of these results are doubtful; see the notes after them.", "structure": {"cell": {"a": 8.614, "c": 7.066}, "sites": [["K", "4a", 0, 0, 0.25], ["K", "4b", 0, 0.5, 0.25], ["O", "8h", 0.22, 0.72, 0], ["O", "16k", 0.0665, 0.7507, 0]], "relaxed_in": "r²SCAN", "starting_structure": "a measured one from the Crystallography Open Database"}, "values": {"magnetic_order": "antiferromagnetic", "kind_of_order_is_decided_in_this_method": true, "net_moment_μB_per_formula_unit": 0.0, "site_moments_μB": {"O1": [0.3, -0.3], "O2": [0.18, -0.18]}, "list_of_orders": [{"order": "the ground state's order (spins opposed in all of the O1–O2 pairs at 3.00 Å and none of the O1–O1 pairs at 3.61 Å)", "energy_meV_per_magnetic_atom": -1.7}, {"order": "spins opposed in half of the O1–O2 pairs at 3.00 Å and half of the O1–O1 pairs at 3.61 Å", "energy_meV_per_magnetic_atom": -1.5}, {"order": "spins opposed in none of the O1–O2 pairs at 3.00 Å and all of the O1–O1 pairs at 3.61 Å", "energy_meV_per_magnetic_atom": -1.3}, {"order": "parallel spins", "energy_meV_per_magnetic_atom": 0}]}, "ground_state": {"method": "r²SCAN", "program": "dft", "energy_above_hull_meV_per_atom": 45}, "notes_on_the_results": {"notes": ["By their coarse meshes of k-points, the list's energies can be several meV off.", "Spins are parallel out to 2.24 Å, and opposed in all of the O1–O2 pairs at 3.00 Å and in all of the O2–O2 pairs at 3.14 Å.", "This is the lowest state found from nine collinear starts. The list's distances and energies, per O, are from rougher runs with fewer k-points, on the structure relaxed from parallel spins. With the full k-points, and relaxed only where that promised a gain, this state lies 1.7 meV per O below parallel spins. Relaxing this order promised next to no gain, so its structure is the one to which the parallel start relaxed. The list leaves out further states, from −1.0 up."]}}